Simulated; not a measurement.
{"property": "core-level binding energies and their shifts (XPS)", "surface": "hydroxylated monoclinic ZrO₂(-111), with 4.5 bridging OH per nm²", "species": "XeF2 (xenon difluoride), adsorbed whole. 1 of its F is bonded to 1 Zr of the surface.", "structure_from": "r²SCAN+rVV10 in our DFT code relaxed it, after a search with a learned potential. It's the lowest structure found in which the adsorbate stays whole, but the search also met a lower product of a reaction. In that functional it lies at -0.80 eV from the clean slab and the free adsorbate.", "series": ["Core levels after adsorption of fluorinating gases on hydroxylated monoclinic ZrO₂(-111), with 4.5 bridging OH per nm², changing the gas", "Core levels after adsorption of XeF2 on hydroxylated crystalline oxides, changing the oxide", "Core levels after adsorption of XeF2 on monoclinic ZrO₂(-111), changing how the surface is ended"], "slab": "The slab was cut from the bulk crystal, with 3 trilayers, of which the lowest is held. Water was split on it, at places that were sought with the learned potential PET-MAD and ranked in r²SCAN+rVV10. Its back has the same ending, which is held too. Here its cell has 12 H, 78 O, 36 Zr, Xe and 2 F in all, on 1.33 nm², which makes 0.75 of the added species per nm². Every OH bridges two Zr, whereas half of those on the like face of HfO₂ are terminal, so the two differ in their sites as well as their cation.", "definition": "A binding energy is the energy that takes one electron out of that atom's core shell, with the other electrons relaxed and the nuclei held, as in the main line of an X-ray photoelectron spectrum (XPS). It counts from the clean face's vacuum level, with the substrate's own lines held where they are on the clean face, as spectra are aligned in practice. A measured spectrum counts from the sample's Fermi level, and so lies several eV lower, so it's the distances between the lines here, the substrate's included, that compare with one. A shift is this line less the other, so that a positive one is a higher binding energy. Its initial-state part is the change in the depth of the shell's Kohn–Sham level without a hole, and its final-state part is the rest, which is negative where the hole is better screened. Satellites, multiplets and vibrations are left out.", "method": "Plane-wave PAW DFT in VASP 6.6.1, in r²SCAN, HSE06 and PBEsol, all on that one structure, with a cutoff of 450 eV, real-space projectors, Gaussian smearing of 0.05 eV, the Γ point, and the Coulomb kernel cut off across the vacuum. The PAW files are H, O, Zr_sv, Xe_GW and F. Each energy is the difference of two self-consistent total energies, with and without the hole (ΔSCF). The hole is spherical and has no spin, and the rest of the core is frozen. The runs have no spin. The electron leaves the slab. Our own classical correction turns the thin slab, with a hole in every cell, into a thick solid with one hole. It treats the hole as a charge in a layered dielectric (after Komsa and Pasquarello, Phys. Rev. Lett. 110, 095505, 2013), whose permittivity is the slab's own answer to a field in r²SCAN. With a hole the bands' fillings are held, with few or no empty bands, so VASP's warnings of too few bands and of their order are expected. The energy is minimised until a step gains under 3 meV, or for at most 16 steps (twice, if those still gain over 30), in PBEsol from the ground state's orbitals, and then in each other functional from the last one's. That aims at the state which grows out of the ground state, though where the hole pulls an empty level down, electrons can drift into it. Charges are Bader's, from critic2, and count the hole's own. They're only a rough guide to a shift, since a hole makes its atom's basin swell, and the border between two atoms of one element moves easily. So a species' gain of Bader electrons overstates what the hole draws from the slab, most of all where its atom is bonded to the surface. A bond here is a distance within about 0.4 Å of the sum of two covalent radii.", "scale": "The calculation gives only differences, so each functional is made to match one measured line of each element, which no shift depends on: F 1s at 694.31 eV in HF gas (as given by Beach, 1985); Xe 3d5/2 at 676.7 eV in Xe gas (as given by Schippers et al., 2014); Zr 3d5/2 at 178.8 eV from the Fermi level in zirconium (as given by the X-Ray Data Booklet), with HSE06 made to match r²SCAN on ZrCl4 gas instead; O 1s at 539.9 eV in H2O gas (as given by Ozaki et al., 2016). ", "known_errors": "Our lab check was on OH, water and small molecules on oxides, half of them on TiO₂. r²SCAN missed 14 measured shifts between two lines of one element in one sample by 0.30 eV on average, or 11% of their mean size (HSE06 by 0.31 eV and PBEsol by 0.29 eV), and by 1.1 at most, and had the right sign in 14 of the 14 of 0.2 eV or more. It missed 4 distances between lines of unlike elements by 0.34 eV on average, or 0.16% (HSE06 by 0.26 eV and PBEsol by 0.53 eV), and by 0.5 at most. That met our own marks. It had no case like this one, with such a species on this sort of substrate, so these values' errors may be larger. A transition metal's own line in a compound is less sure: r²SCAN missed 6 measured shifts of Ti, Cr, Fe and Co between gases by 0.45 eV on average, or 18% (HSE06 by 0.30 eV). The scale of Zr is set in a metallic crystal, and carries over to other materials less well. On such scales r²SCAN's binding energies of gases were off from measurements by -0.1 to +0.1 eV for Sn, -1.2 to -0.3 eV for Ti, -1.1 to -0.3 eV for Cr, +0.3 to +0.4 eV for Fe and +0.2 to +0.9 eV for Co (at most 0.3%), and no other element was tested. A distance between such a line and another element's has that error too, and shifts between like compounds should be surer. On the molecules by which we chose the PAW files, r²SCAN's shifts differed on average from those of all-electron PySCF, whose whole core relaxes, by 0.03 eV for F (3%; 8 molecules; 0.01 eV in the final-state part alone), 0.04 eV for Xe (1%; 2 molecules; 0.05 eV in the final-state part alone), 0.05 eV for Zr (2%; 4 molecules; 0.05 eV in the final-state part alone) and 0.03 eV for O (2%; 8 molecules; 0.05 eV in the final-state part alone). In tests on a few insulators and semiconductors, a line moved by 0.03 eV on average and 0.16 at most with the holes twice as far apart, at the same coverage (21 holes, in PBEsol); by 0.03 eV on average and 0.10 at most with a thicker slab (9 holes, in PBEsol); by 0.01 eV on average and 0.08 at most with a finer k-mesh (15 holes, in PBEsol); by 0.03 eV on average and 0.13 at most with a cutoff of 600 eV and exact projectors (9 holes, in r²SCAN). Between our thin slabs of one compound, the distance of the substrate's own lines from each other varies by up to about 0.4 eV (0.7 in SrTiO₃). No shift of a surface species from a free molecule was checked against measurements, and such a one also has the error of the face's vacuum level. The lines are for this coverage, and include the field of the species in the other cells. In three PBEsol tests outside metals, a quarter of the coverage moved a line by 0.14 to 0.37 eV, or 14 to 27% of the species' change to the vacuum level. A line also depends on its structure: bonds 0.02 Å shorter moved one molecule's Hf 4f by 0.22 eV.", "substrate": {"about": "Its own lines are of a hole on one atom near the clean slab's middle, which is only 5 Å under its outermost atoms, moved by their initial-state shifts to the mean of that element's atoms there.", "binding_energy_eV": {"Zr 3d5/2": {"r²SCAN": 186.1, "HSE06": 186.12, "PBEsol": 185.78}, "O 1s": {"r²SCAN": 534.66, "HSE06": 534.63, "PBEsol": 534.83}}, "standard_deviation_of_those_atoms'_levels_in_r²SCAN_eV": {"Zr": 0.05, "O": 0.22}, "electronic_permittivity_in_the_slab's_middle_in_r²SCAN": 4.9, "change_of_the_vacuum_level_from_the_clean_face's_in_r²SCAN_eV": -0.14}, "lines": [{"line": "F 1s", "atom": "F1", "which_is": "F in XeF2, bonded to Xe, and to Zr of the surface", "atoms_like_it_with_itself": 1, "bond_lengths_ang": {"Xe": [2.07], "surface Zr": [2.36]}, "height_over_the_clean_face's_outermost_heavy_atom_ang": 0.8, "doubt": "Its energy was slow to settle, probably as electrons drifted into a level that the hole pulls down. So every functional's value may include some or all of that transfer, and a measured line may be split, or lie higher. ", "binding_energy_eV": {"r²SCAN": 689.89, "HSE06": 689.97, "PBEsol": 689.93}, "shifts": [{"from": "free XeF2's F bonded to Xe", "eV": {"r²SCAN": -1.46, "HSE06": -1.25, "PBEsol": -1.53}, "initial-state_part_in_r²SCAN_eV": 0.5, "final-state_part_in_r²SCAN_eV": -1.96}], "in_r²SCAN": {"bader_charge_without_and_with_the_hole_e": [-0.65, -0.02], "species'_gain_of_bader_electrons_with_the_hole": 0.36, "correction_for_the_hole's_images_already_included_eV": 2.41}}, {"line": "Xe 3d5/2", "atom": "Xe2", "which_is": "Xe in XeF2, bonded to 2 F", "atoms_like_it_with_itself": 1, "bond_lengths_ang": {"F": [1.97, 2.07]}, "height_over_the_clean_face's_outermost_heavy_atom_ang": 1.7, "binding_energy_eV": {"r²SCAN": null, "HSE06": null, "PBEsol": null}}, {"line": "F 1s", "atom": "F3", "which_is": "F in XeF2, bonded to Xe", "atoms_like_it_with_itself": 1, "bond_lengths_ang": {"Xe": [1.97]}, "height_over_the_clean_face's_outermost_heavy_atom_ang": 2.6, "rerun": "So r²SCAN and HSE06 were run again from r²SCAN's own ground state, which stops sooner, with less of that transfer, and those are the values here. Where a transfer is real, the first value may be the better one. PBEsol's correction for the images takes the new dipole too. At first r²SCAN gave 689.61 eV.", "doubt": "Its energy was slow to settle, probably as electrons drifted into a level that the hole pulls down. So every functional's value may include some or all of that transfer, and a measured line may be split, or lie higher. ", "binding_energy_eV": {"r²SCAN": 689.89, "HSE06": 690.01, "PBEsol": 689.83}, "shifts": [{"from": "free XeF2's F bonded to Xe", "eV": {"r²SCAN": -1.46, "HSE06": -1.21, "PBEsol": -1.63}, "initial-state_part_in_r²SCAN_eV": 0.53, "final-state_part_in_r²SCAN_eV": -1.99}], "in_r²SCAN": {"bader_charge_without_and_with_the_hole_e": [-0.57, 0.03], "species'_gain_of_bader_electrons_with_the_hole": 0.49, "correction_for_the_hole's_images_already_included_eV": 2.57}}, {"line": "Zr 3d5/2", "atom": "Zr4", "which_is": "surface Zr bonded to 6 O, and to F of the species", "atoms_like_it_with_itself": 1, "bond_lengths_ang": {"O": [2.02, 2.06, 2.08, 2.12, 2.22, 2.35], "species F": [2.36]}, "height_over_the_clean_face's_outermost_heavy_atom_ang": -1.6, "binding_energy_eV": {"r²SCAN": 185.95, "HSE06": 185.97, "PBEsol": 185.65}, "shifts": [{"from": "the substrate's own line", "eV": {"r²SCAN": -0.15, "HSE06": -0.16, "PBEsol": -0.13}, "initial-state_part_in_r²SCAN_eV": -0.27, "final-state_part_in_r²SCAN_eV": 0.12}], "in_r²SCAN": {"bader_charge_without_and_with_the_hole_e": [2.66, 2.72], "correction_for_the_hole's_images_already_included_eV": 2.21}}], "agreement_of_the_functionals": {"shifts_whose_sign_they_agree_on": 3, "shifts_whose_sign_they_disagree_on": 0, "their_mean_span": "0.24 eV, or 24% of the shifts' mean size"}, "clean_face's_top_atoms'_binding_energies_in_r²SCAN_eV": ["Zr bonded to 7 O, 1.2 Å deep: 186.55", "Zr bonded to 6 O, 1.7 Å deep: 185.88", "Zr bonded to 7 O, 2.0 Å deep: 186.24"], "structure": {"about": "In Å, with z along the outward normal. The atoms with lines are numbered, and the rest of the species and the slab's nearest atoms follow.", "cell_ang": [[11.97, 0.0, 0.0], [-4.981, 11.115, 0.0], [0.0, 0.0, 23.0]], "atoms": ["F1 0.00 0.00 0.00", "Xe2 -1.82 0.39 0.90", "F3 -3.52 0.77 1.82", "Zr4 -0.13 -0.16 -2.35", "O -0.20 -0.55 -4.33", "O -0.56 1.82 -2.05", "O 1.85 0.45 -2.54", "O -1.42 -1.70 -1.69", "O 1.12 -1.96 -1.95", "O -2.30 0.32 -3.08", "Zr 3.03 -1.34 -2.46", "O -4.38 -0.86 -1.00", "Zr -1.95 0.43 -5.19", "O -1.75 3.40 -0.75", "Zr -3.21 -1.64 -2.77", "Zr -0.43 -3.60 -2.01", "H 3.45 0.46 -0.36", "Zr -2.63 2.37 -2.48"]}, "run_times": ["the ground state of a slab in VASP, in PBEsol and then r²SCAN and then HSE06, with its answer to a field (129 atoms): 3,765 s on 16 vCPUs (AMD EPYC).", "a core hole of a slab in VASP, in PBEsol and then r²SCAN and then HSE06, 4 runs (129 atoms): 2,547 to 3,414 s each on 16 vCPUs (AMD EPYC).", "a core hole of a slab in VASP, in r²SCAN and then HSE06 (129 atoms): 6,871 s on 16 vCPUs (Intel Xeon)."]}